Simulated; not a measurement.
{"formula": "Sr2Cu3O5", "space_group": "Immm", "property": "surface energy and band edges", "of": {"face": "(1 0 1)", "termination": "Sr, with CuO at 0.60 Å beneath it as cut"}, "method": {"name": "r²SCAN on a slab", "program": "dft"}, "notes": ["The cut breaks 21.7 Sr–O (2.59 to 2.69 Å) and 5.4 Cu–O (2.16 Å) bonds per nm², for the two new faces together.", "The slab is bare and stoichiometric. A learned potential (PET-OMat) chose its cut and starting positions, from which r²SCAN relaxed it, with its middle held.", "The remaining notes are on the crystal's structure and ground state.", "A real form can lie above another if it is made at high pressure or temperature. DFT can also misrank two forms, as r²SCAN puts rutile above anatase, and hcp Co above bcc.", "r²SCAN can choose the wrong magnetic order, or give one to a crystal that really has none."], "caution": "Some of these results are doubtful; see the notes after them.", "structure": {"cell": {"a": 3.409, "b": 3.902, "c": 18.587}, "sites": [["Sr", "4i", 0, 0, 0.3941], ["Cu", "2a", 0, 0, 0], ["Cu", "4i", 0, 0, 0.2112], ["O", "2d", 0.5, 0, 0.5], ["O", "4i", 0, 0, 0.1039], ["O", "4j", 0.5, 0, 0.2823]], "relaxed_in": "r²SCAN", "starting_structure": "a calculated one from the Materials Project", "slab": {"atoms": 120, "thickness_A": 20.1, "surface_cell": {"a": 7.8, "b": 9.65, "gamma": 101.7}}}, "values": {"surface_energy_J_per_m2": null, "ionisation_energy_eV": null, "electron_affinity_eV": null}, "ground_state": {"method": "r²SCAN", "program": "dft", "energy_above_hull_meV_per_atom": 46, "magnetic_order": "antiferromagnetic"}, "notes_on_the_results": {"notes": ["The slab, or the cell that it's set against, may not have kept the crystal's state of spins and orbitals, since the slab has under a quarter of that cell's gap. So its figures are unreliable, and none is given as a value.", "The remaining notes are on the crystal's structure and ground state.", "Another structure of this formula, one from the Materials Project in space group Cmmm, lies 38 meV per atom below the crystal.", "Without a U, the gap in r²SCAN of a compound with moments on an open d shell can be several times too narrow."], "on_the_method": {"known_error": "None applies, since it gives no value."}}, "run_times": {"this_property": ["The learned potential PET-OMat, first guess at the structure, which DFT may not use (20 atoms): 9 s on 4 vCPUs (AMD EPYC).", "The learned potential PET-OMat, screening and relaxations of candidate slabs, 5 runs: from 1.7 min (at most 96 atoms, 1 face) to 5.7 min (at most 96 atoms, 9 faces) on 16 vCPUs (AMD EPYC), summing to 16 min.", "r²SCAN single point, 5 runs (spin-polarised, cell with vacuum): from 5.7 min (60 atoms, 36 k-points) to 2.1 h (100 atoms, 48 k-points) on 32 vCPUs, summing to 4.9 h.", "r²SCAN single point, 13 runs (spin-polarised): from 40 s (20 atoms, 144 k-points) to 55 min (100 atoms, 15 k-points, cell with vacuum) on 16 vCPUs (AMD EPYC), summing to 2.9 h.", "r²SCAN relaxation in a fixed cell, 6 runs (spin-polarised, cell with vacuum): from 7.3 min (40 atoms, 25 k-points, 6 steps) to 2.5 h (100 atoms, 12 k-points, 11 steps) on 16 vCPUs (AMD EPYC), summing to 6.1 h.", "r²SCAN relaxation in a fixed cell, 2 runs (spin-polarised, cell with vacuum): 69 min (80 atoms, 9 k-points, 6 steps) and 82 min (120 atoms, 20 k-points, 9 steps) on 32 vCPUs (AMD EPYC).", "r²SCAN single point with band energies, 3 runs (spin-polarised): from 22 s (20 atoms, 108 k-points, bands at 1 k-point) to 78 min (100 atoms, 15 k-points, bands at 17 k-points, cell with vacuum) on 16 vCPUs (AMD EPYC), summing to 1.8 h.", "r²SCAN single point with band energies (20 atoms, 36 k-points, bands at 1 k-point, spin-polarised): 30 s on 4 vCPUs (AMD EPYC).", "HSE06 single point with band energies (20 atoms, 36 k-points, bands at 6 k-points, spin-polarised): 3.5 min on 16 vCPUs (AMD EPYC).", "HSE06 single point, with its SCF unconverged (40 atoms, 16 k-points, spin-polarised, cell with vacuum): 5.8 min on 16 vCPUs (AMD EPYC).", "HSE06 single point, with its SCF unconverged (80 atoms, 9 k-points, spin-polarised, cell with vacuum): 19 min on 32 vCPUs (AMD EPYC).", "HSE06 single point (40 atoms, 16 k-points, spin-polarised, cell with vacuum): 79 min on 16 vCPUs (AMD EPYC).", "r²SCAN relaxation in a fixed cell, with its SCF unconverged (80 atoms, 9 k-points, spin-polarised, cell with vacuum): 13 min on 16 vCPUs (AMD EPYC).", "HSE06 single point, unfinished (80 atoms, 9 k-points, spin-polarised, cell with vacuum): 5.0 h on 32 vCPUs (AMD EPYC).", "r²SCAN single point, with its SCF unconverged, 2 runs (100 atoms, 15 k-points, spin-polarised, cell with vacuum): 51 min to 2.4 h each on 16 vCPUs (AMD EPYC).", "r²SCAN single point, out of memory (100 atoms, 15 k-points, spin-polarised, cell with vacuum): 3 s on 32 vCPUs (AMD EPYC).", "Together these used 663 vCPU-hours.", "These runs were for 5 cuts of its faces together."]}}